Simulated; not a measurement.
{"formula": "SrFePdAs2", "space_group": "I-4m2", "property": "band gap", "method": {"name": "HSE06, without phonons or spin–orbit coupling", "program": "dft", "known_error": "In our tests HSE06 closed several narrow gaps, of up to 0.3 eV, and an optical one of 0.75 eV. A zero can also be false where the real crystal has a lower symmetry."}, "notes": ["The run keeps the crystal's symmetry, so it could miss a gap that needs orbitals or charges to order.", "The remaining notes are on the crystal's structure and ground state.", "r²SCAN puts the magnetic metals Cr, Fe and Co too low in energy beside many of their compounds, so one that has been made can seem unstable, most of all where that element is among its competing phases.", "r²SCAN can give a metal moments that are too large, or that the real one lacks, and can choose the wrong order."], "values": {"band_gap_eV": 0.0}, "structure": {"cell": {"a": 4.176, "c": 11.619}, "sites": [["Sr", "2a", 0, 0, 0], ["Fe", "2c", 0, 0.5, 0.25], ["Pd", "2d", 0, 0.5, 0.75], ["As", "4e", 0, 0, 0.3635]], "relaxed_in": "r²SCAN", "starting_structure": "a calculated one from the Open Quantum Materials Database"}, "ground_state": {"method": "r²SCAN", "program": "dft", "energy_above_hull_meV_per_atom": 40, "band_gap_eV": 0.0, "magnetic_order": "antiferromagnetic"}, "run_times": {"this_property": ["HSE06 single point with band energies (10 atoms, 90 k-points, bands at 10 k-points, spin-polarised): 2.7 min on 16 vCPUs (Intel Xeon).", "HSE06 single point (10 atoms, 90 k-points, spin-polarised): 55 s on 16 vCPUs (Intel Xeon).", "Together these used 58 vCPU-minutes."]}}